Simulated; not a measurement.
{"formula": "NbNi4Pd", "space_group": "F-43m", "property": "orbital make-up of the electronic states", "method": {"name": "r²SCAN, with Löwdin's projections of the states", "program": "our DFT code", "known_error": "In our tests on 61 crystals, our DFT code and VASP agreed within 0.05 eV on a centre and 1 point on a share nine times in ten, but another choice of orbitals often changes a share by 10 to 60% of itself, and typically moves a centre by 0.1 eV, or by 0.3 for an early metal's d and 0.7 for a metal's p."}, "notes": ["Our DFT code projects the states on free atoms' orbitals, made orthogonal by Löwdin's method, and our own script averages over energy, so counts and shares are approximate.", "A shell's centre is the mean energy of the middle 80% of its filled states, over all its element's atoms, and its marks are the means around their 10% and 90% points. Its count includes its share of the bonds, so a formally empty shell has one too.", "Energies are from the Fermi level, and states are counted down to −12 eV, or −17 for Nb 4d. A shell may have gaps between its marks, so its centre is a mean and needn't be a level. Weight in a distant band can pull a mark far out, and the centre too.", "Densities of states are of both spins, and are converged to about 5%, except beside narrow peaks and in dips. Those at the Fermi level are averaged over about 0.1 eV, so beside a steep edge they take in its tail.", "The rest of the states lies in shells that aren't named, such as most elements' outer s, or in no orbital, as between the atoms. Most metals' empty p shells aren't projected on, so their neighbours' counts and shares take in part of that weight."], "caution": "The crystal's structure or ground state is in some doubt; see the notes after the results.", "values": {"filled_shells": {"Nb 4d": {"electrons_per_atom": 4.3, "centre_eV": -2.93, "lower_mark_eV": -5.2, "upper_mark_eV": -0.8}, "Ni 3d": {"electrons_per_atom": 8.8, "centre_eV": -2.11, "lower_mark_eV": -4.1, "upper_mark_eV": -0.6}, "Pd 4d": {"electrons_per_atom": 9.3, "centre_eV": -3.28, "lower_mark_eV": -5.0, "upper_mark_eV": -1.0}}, "states_at_the_fermi_level_per_eV_per_atom": 0.51, "mean_states_per_eV_per_atom_in_ranges_from_the_fermi_level": {"−1.5 to 0 eV": 1.82, "−0.3 to 0 eV": 0.71, "0 to 0.3 eV": 0.5, "0 to 1.5 eV": 0.62}, "shares_at_the_fermi_level_percent": {"Ni 3d": 75, "Nb 4d": 13, "Pd 4d": 4, "the rest": 8}, "states_at_the_fermi_level_per_eV_per_atom_of_its_element": {"Nb 4d": 0.4, "Ni 3d": 0.57, "Pd 4d": 0.13}}, "structure": {"cell": {"a": 6.629}, "sites": [["Nb", "4a", 0, 0, 0], ["Ni", "16e", 0.6247, 0.6247, 0.6247], ["Pd", "4c", 0.25, 0.25, 0.25]], "relaxed_in": "r²SCAN", "starting_structure": "a calculated one from the Alexandria database"}, "ground_state": {"method": "r²SCAN", "program": "our DFT code", "energy_above_hull_meV_per_atom": 0, "magnetic_order": "ferromagnetic", "kind_of_order_is_decided_in_this_method": false}, "notes_on_the_results": {"notes": ["Within 1.5 eV of the Fermi level the density of states, per eV and atom and averaged over about 0.1 eV, is highest (3.14) at −0.90 eV. It stays above half of that from −1.83 to −0.48 eV, which reaches beyond those 1.5 eV. Within 1.5 eV of the Fermi level it is lowest (0.48) at +1.35 eV.", "The remaining notes are on the crystal's structure and ground state.", "The magnetic order is undecided, since the lowest states are too close to rank with confidence. DFT often gives a metal weak moments that the real one lacks, so this one's may not be real."]}, "run_times": {"this_property": ["Our DFT code, r²SCAN single point with density of states (6 atoms, 9×9×9 k-mesh, 17×17×17 k-mesh for the density of states, spin-polarised): 81 s on 4 vCPUs (AMD EPYC)."]}}